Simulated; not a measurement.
{"formula": "Sr2GeO4", "space_group": "Pna2_1", "property": "second-order optical susceptibility", "method": {"name": "r²SCAN perturbation theory to third order, for the electrons at low frequency with the ions held", "program": "The DFT code, with our own scripts for the figures over directions", "known_error": "In our tests on 17 crystals with gaps over 1.5 eV in r²SCAN, a main entry was typically 15% from the one measured with infrared light and at worst 3 times it, in NaNO₂, and small entries were far rougher."}, "notes": ["The response has local fields but no excitons, and keeps r²SCAN's own gap, which is about 4.5 eV on its k-mesh, though a mesh can miss the band edges.", "d is half of χ⁽²⁾, in Voigt's notation with x, y and z along a, b and c. Symmetry, and Kleinman's at low frequency, gives the entries that aren't listed, and all change sign in the inverted crystal.", "A powder's d is Kurtz and Perry's root mean square over orientations, which ignores phase matching. The largest d is a size, without its sign.", "Miller's ratio is the powder's d over the cube of the mean linear susceptibility.", "A direction in square brackets is a lattice vector's.", "The remaining notes are on the crystal's structure and ground state.", "The gap in r²SCAN is typically 20 to 30% too narrow, by our tests."], "values": {"powder_d_pm_per_V": 0.08, "largest_d_with_pump_and_harmonic_polarised_alike_pm_per_V": 0.14, "light_polarised_for_that_d": "along [101]", "d_pm_per_V": {"d31": 0.12, "d32": -0.04, "d33": -0.04}, "refractive_indices_for_light_polarised": {"along a": 1.807, "along b": 1.793, "along c": 1.789}, "miller_ratio_pm_per_V": 0.007}, "structure": {"cell": {"a": 14.306, "b": 5.877, "c": 9.936}, "sites": [["Sr", "4a", 0.0442, 0.2237, 0], ["Sr", "4a", 0.1209, 0.203, 0.3672], ["Sr", "4a", 0.1286, 0.728, 0.7721], ["Sr", "4a", 0.2035, 0.7088, 0.142], ["Ge", "4a", 0.0207, 0.2723, 0.6536], ["Ge", "4a", 0.2355, 0.7188, 0.486], ["O", "4a", 0.005, 0.0458, 0.7651], ["O", "4a", 0.0301, 0.4782, 0.2221], ["O", "4a", 0.0433, 0.7865, 0.0051], ["O", "4a", 0.1232, 0.82, 0.5186], ["O", "4a", 0.1364, 0.3313, 0.6134], ["O", "4a", 0.2025, 0.1444, 0.135], ["O", "4a", 0.2038, 0.4652, 0.9305], ["O", "4a", 0.2478, 0.5074, 0.3624]], "relaxed_in": "r²SCAN", "starting_structure": "a calculated one from the Materials Project"}, "ground_state": {"method": "r²SCAN", "program": "dft", "energy_above_hull_meV_per_atom": 0, "magnetic_order": "none"}, "run_times": {"this_property": ["r²SCAN DFPT Raman tensors and χ⁽²⁾ with their ground state (56 atoms, 4 k-points, 24-point k-mesh for the density and further k-points of its own for the field's response): 6.7 min on 16 vCPUs (Intel Xeon)."]}}